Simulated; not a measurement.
{"formula": "KLiMnO2", "space_group": "C2/m", "property": "effective masses", "method": {"name": "r²SCAN+U without spin–orbit coupling or phonons, as the bare bands' conductivity masses, averaged over each edge's carriers at 300 K", "program": "The DFT code and BoltzTraP2 26.3.1"}, "notes": ["A carrier's mass is the harmonic mean over directions.", "The distance to the next band is the least at one k-point, among the states within 0.1 eV of the edge.", "The masses are averaged over magnetic domains.", "The moments are held in their order, which a real crystal may have lost at 300 K. Another order, even of nearly the same energy, can halve or double a heavy mass.", "These masses can depend strongly on the U, and with the same U two codes differed by a quarter in one of our tests. Real carriers in such a crystal may hop as small polarons, which are left out.", "The remaining notes are on the crystal's structure and ground state.", "In our tests on oxides of divalent Mn or Ni, the gap in r²SCAN with a U was mostly too narrow, by up to 1.8 eV.", "r²SCAN+U can choose the wrong magnetic order, or give one to a crystal that really has none."], "caution": "Some of these results are doubtful; see the notes after them.", "values": {"electron_mass_mₑ": 0.51, "electron_masses_by_direction_mₑ": {"at 4° from [10−1]": 0.48, "along b": 0.51, "at 21° from the normal to the ab plane": 0.53}, "electron_density_of_states_mass_mₑ": 0.5, "effective_density_of_conduction_states_at_300_K_per_cm3": 8.8e+18, "distance_to_the_next_conduction_band_of_its_spin_eV": 1.73, "hole_mass_mₑ": 8.9, "hole_masses_by_direction_mₑ": {"along b": 4.4, "at 2° from [10−1]": 11, "at 21° from [101]": 44}, "hole_density_of_states_mass_mₑ": 13, "effective_density_of_valence_states_at_300_K_per_cm3": 1.2e+21, "distance_to_the_next_valence_band_of_its_spin_eV": 0.0}, "structure": {"cell": {"a": 11.075, "b": 3.377, "c": 8.339, "beta": 120.73}, "sites": [["K", "4i", 0.1586, 0, 0.1313], ["Li", "4i", 0.3375, 0, 0.5547], ["Mn", "4i", 0.0447, 0, 0.6832], ["O", "4i", 0.1626, 0, 0.5586], ["O", "4i", 0.4685, 0, 0.1935]], "relaxed_in": "r²SCAN+U (U = 1.7 eV on Mn)", "starting_structure": "a calculated one from the Materials Project"}, "ground_state": {"method": "r²SCAN+U", "program": "dft", "energy_above_hull_meV_per_atom": 0, "magnetic_order": "antiferromagnetic"}, "notes_on_the_results": {"notes": ["The magnetic cell is twice as large as the crystal's primitive cell. That folds the bands, so the next band can be the same one, brought from another wavevector.", "The remaining notes are on the crystal's structure and ground state.", "Learned potentials relaxed some other structures of this formula and put them higher, and DFT didn't calculate them, so one may still be lower."], "on_the_method": {"known_error": "We have no test on magnets or on bands as narrow as its holes', whose masses depend strongly on the functional and the U, and whose real carriers often hop as small polarons."}}, "run_times": {"this_property": ["r²SCAN+U single point with band energies, 5 runs (20 atoms, 168 k-points, spin-polarised): from 32 s (bands at 106 k-points) to 65 s (bands at 263 k-points) on 16 vCPUs (AMD EPYC), summing to 4.0 min.", "BoltzTraP2, band interpolation and Boltzmann transport (20 atoms, 14 bands, 635 irreducible k-points): 11 s on 4 vCPUs (AMD EPYC).", "Together these used 64 vCPU-minutes."]}}